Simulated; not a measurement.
{"fragment": "OOH", "formula": "HO2", "covered_by": "(CH3)3CN*, 5 in the cell, or 2.9 a nm²", "face": "Mo(110)", "about": "Part of a network of reactions for the thermal atomic layer deposition of Mo on itself. The slab was cut from the crystal at rev-vdW-DF2's lattice (a = 3.149 Å), and is 6.7 Å thick, with its lowest 50% of atoms held. In rev-vdW-DF2's tests of this slab with Cl, CO and an adatom, a finer k-mesh than the energies' moved an energy of adsorption by up to 0.03 eV (1.5%), a wider cell (where the site was the same) by 0.02 eV (0.8%), and more held layers by 0.02 eV (0.9%), where the percentages are of those energies' mean size. ", "method": "Plane-wave PAW DFT in our DFT code. rev-vdW-DF2 made the structures and vibrations, from starts that learned potentials proposed, and r²SCAN+rVV10, optB88-vdW and RPBE are single points on those structures. optB88-vdW is close kin to rev-vdW-DF2, so their agreement shows little. RPBE has no dispersion, so it binds large fragments too weakly, to the slab and to each other. A star marks what is adsorbed. Energies are electronic, with no zero-point energy unless they say so. PET-MAD ran with D3 dispersion. The slab is Mo100, with its lowest 50 atoms held, in a cell of 1.75 nm² by 27.5 Å, with a dipole correction. Its k-mesh is 2×2 shifted for structures and 3×3 for energies, which are extrapolated from a Gaussian smearing of 0.2 eV. Each energy had a search for lower electronic states. rev-vdW-DF2's also tested for a magnet, and the other methods have spin only where it found one. In a bond or a structure the slab's atoms are marked (s) and the layer's (l), and z is from the slab's highest atom under the layer alone. Atoms count as bonded within 1.22 times the sum of their covalent radii plus 0.1 Å, and hollows of different stacking aren't told apart. Wavenumbers are with the slab held still, so by the reduced mass the stretch of a bond to one of its atoms is too low, by up to about half where that atom is much the lighter. The layer is held still too, so the stretch of a heavy atom's bond to one of its light atoms can be several times too low. The layer's copies are spectators, and whatever the equation names is added to them. Every structure has that same count, which stay whole on the slab but are arranged anew, and its energy is taken against the layer alone, as its own search arranged it, which needn't be the lowest way. What is added can squeeze the spectators into the rest of a small cell, which can cost more than on a wide face at this coverage. Only a metal atom that is added, bare or in a complex, may bond to spectators, and not if one of its ligands is their like. Any other bond to one counts as another species, and so as another step. Whether such a layer would form, or last at a process's temperature, isn't tested here.", "the_layer_alone_in_rev-vdW-DF2": {"copies_by_their_bonds": {"N to 3 Mo": 5}}, "known_errors": ["Against 9 binding energies of H, O and small molecules on Ru, Rh and Ir, derived from measurements, the mean absolute error was 0.33 eV (29% of the mean size) in rev-vdW-DF2, 0.49 (43%) in r²SCAN+rVV10, 0.33 (29%) in optB88-vdW and 0.29 (25%) in RPBE. In rev-vdW-DF2, all of them were too strong. RPBE's error is mostly that of NH₃ and two alkanes, which it binds too weakly or not at all. In rev-vdW-DF2, 7 differences between them of over 0.2 eV (0.61 on average) were 25% off, and 100% had the right sign. So rev-vdW-DF2 missed our pass mark (0.2 eV and 25%, with differences under 50% off and 85% right in sign). Trends between faces are barely tested. No measured case had a halogen, a precursor or a large ligand, or was on Mo or a compound.", "That check is of clean faces. Among spectators only two values were checked, water's binding among O on Ru and CO's barrier to burning among O on Rh (with 0.44 of a layer, against the measured 0.5), and the mean absolute error was 0.18 eV (20% of the mean size) in rev-vdW-DF2, 0.33 (37%) in r²SCAN+rVV10, 0.18 (21%) in optB88-vdW and 0.27 (30%) in RPBE. These are too few for a pass.", "A lower arrangement may exist. A fragment that is no step's reactant has seldom had such a start.", "Of 161 random states and tops on covered faces, a search twice as long from another seed found one lower by over 0.1 eV for 29 (18%), by 1.12 eV at most, and only a higher one for 25. It found one for 1 of the 2 that had none.", "In 14 random cases with no spin in the narrower cells, VASP's r²SCAN+rVV10 gave the saddles' heights over their two ends within 0.008 eV of this program's on average (1.0% of their mean size), and 0.04 eV at worst."], "search": "The learned potential PET-MAD relaxed 56 starts, and then 32 changes to the lowest. Some were set aside, as it broke up (52 starts). Another learned potential relaxed the lowest again. DFT relaxed 4 of the proposed structures.", "reaction": "2 H2O(g) → OOH* + 1.5 H2(g)", "its_energy_eV": {"covered": {"rev-vdW-DF2": 4.55, "r²SCAN+rVV10": 4.84, "optB88-vdW": 4.41, "RPBE": 4.74, "range": "0.43 eV, 9% of their mean size (0.43 eV without RPBE)", "signs": "agree"}}, "in_rev-vdW-DF2": {"bonded": "it lies clear of the slab", "bonds_to_the_slab_Å": "none, and the nearest contact is 5.85 Å", "own_bonds_Å": {"O1–O2": 1.39, "O2–H3": 0.98}, "bader_charge_e": -0.33, "bader_charges_e": {"O1": -0.35, "O2": -0.51, "H3": 0.53}, "work_function_eV": {"the_layer_alone": 3.5, "with_it": 3.88}, "moment_of_the_cell_μB": 0.65, "wavenumbers_cm-1": "31 42 54 69 74 125 932 1304 3510", "to_the_nearest_spectators_Å": ["O1–H(l) 2.36", "O2–H(l) 2.61", "O1–H(l) 4.06"], "structure_Å": "O1 0.00 0.00 5.64; O2 1.15 -0.37 6.34; H3 0.94 -0.12 7.26; H(l) 0.36 1.81 4.16; H(l) 1.66 -1.78 4.20; H(l) -1.16 -3.65 4.29"}, "notes": ["On the clean face it relaxed to OH* + O*.", "Some of the clean face's values are from a cell of another width."], "doubts": ["Some of these results are doubtful; see the notes after them."], "notes_on_the_results": {"doubts": ["In rev-vdW-DF2 2 of 4 starts of OOH* didn't stay as they were. The lowest of those became OH* + O*, 7.51 eV below the given state, which may be short-lived."]}, "run_times": ["a search for a fragment's layers with the learned potential PET-MAD (226 atoms): 4,236 s on 16 vCPUs (AMD EPYC).", "anneals by molecular dynamics, and relaxations with a learned potential, and not DFT (170 atoms): 142 s on one shared H100.", "relaxations with a learned potential, and not DFT, 2 runs (170 to 173 atoms): 2 to 4 s each on one shared H100.", "rev-vdW-DF2 relaxation of a slab in our DFT code, 9 runs (170 to 173 atoms): 277 to 4,295 s each on 16 vCPUs (AMD EPYC, Intel Xeon).", "a run of our DFT code that needed more memory, 3 runs (170 to 173 atoms): 297 to 363 s each on 16 vCPUs (AMD EPYC).", "rev-vdW-DF2 single point on a slab in our DFT code, with a search for lower electronic states, 4 runs (170 to 173 atoms): 303 to 688 s each on 32 vCPUs (AMD EPYC).", "a search for a fragment's poses with the learned potential PET-MAD (103 atoms): 160 s on 16 vCPUs (AMD EPYC).", "a search for a fragment's poses among spectators with the learned potential PET-MAD (173 atoms): 1,285 s on 16 vCPUs (AMD EPYC).", "r²SCAN+rVV10 single point on a slab in our DFT code, with a search for lower electronic states (170 atoms): 435 s on 16 vCPUs (AMD EPYC).", "optB88-vdW single point on a slab in our DFT code, with a search for lower electronic states (170 atoms): 202 s on 16 vCPUs (AMD EPYC).", "RPBE single point on a slab in our DFT code, with a search for lower electronic states (170 atoms): 136 s on 16 vCPUs (AMD EPYC).", "rev-vdW-DF2 single point on a slab in our DFT code, with a search for lower electronic states (170 atoms): 106 s on 16 vCPUs (AMD EPYC).", "rev-vdW-DF2 force constants of an adsorbate by finite differences in our DFT code (173 atoms): 3,891 s on 16 vCPUs (Intel Xeon).", "r²SCAN+rVV10 single point on a slab in our DFT code, with a search for lower electronic states (173 atoms): 432 s on 32 vCPUs (AMD EPYC).", "optB88-vdW single point on a slab in our DFT code, with a search for lower electronic states (173 atoms): 326 s on 32 vCPUs (AMD EPYC).", "RPBE single point on a slab in our DFT code, with a search for lower electronic states (173 atoms): 259 s on 32 vCPUs (AMD EPYC)."]}